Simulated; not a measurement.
{"formula": "Rb2PdCrS4", "space_group": "Fddd", "property": "refractive index and optical absorption", "method": {"name": "r²SCAN+rVV10 by independent particles, moved to HSE06's gap, without excitons, local fields, phonons or spin–orbit coupling", "program": "dft"}, "notes": ["The onsets share the error of HSE06's gap. In our tests on eight compounds of Cr, Fe, Co or Ni without moments, HSE06's gap was always wider than the measured one, by 0.5 to 2.3 eV, about as much as it lay above plain r²SCAN's.", "Coordinates of k are in the reciprocal axes of the conventional cell."], "caution": "Some of these results are doubtful; see the notes after them.", "values": {"refractive_index_at_long_wavelengths": 2.62, "electronic_permittivity": 6.85, "refractive_index_at_589_nm": 2.98, "refractive_index_at_589_nm_by_polarisation": {"along a": 4.0, "along b": 2.32, "along c": 2.3}, "birefringence_at_long_wavelengths": 0.611, "birefringence_at_589_nm": 1.703, "abbe_number": null, "onset_of_direct_absorption_at_1_per_μm_eV": 1.36, "onset_above_band_gap_eV": 0.24, "onset_of_direct_absorption_at_10_per_μm_eV": 1.93, "direct_absorption_at_589_nm_per_μm": 10, "efficiency_of_an_ideal_solar_cell_0.5_μm_thick_by_direct_absorption_percent": 26.6}, "structure": {"origin_choice": 2, "cell": {"a": 5.445, "b": 13.255, "c": 22.777}, "sites": [["Rb", "16g", 0.125, 0.125, 0.4443], ["Pd", "8a", 0.125, 0.125, 0.125], ["Cr", "8b", 0.125, 0.125, 0.625], ["S", "32h", 0.0891, 0.2796, 0.9301]], "relaxed_in": "r²SCAN+rVV10", "starting_structure": "a calculated one from the Alexandria database"}, "ground_state": {"method": "r²SCAN+rVV10", "program": "dft", "energy_above_hull_meV_per_atom": 115, "magnetic_order": "none"}, "notes_on_the_results": {"notes": ["The shift to HSE06's gap, of 0.77 eV, is probably set by d or f levels. It would then be false for the other transitions, and this spectrum far from the real one.", "Every transition is moved up by 0.77 eV, which makes the least direct gap 1.28 eV, as in HSE06. The band gap in HSE06 is 1.13 eV, and without phonons nothing is absorbed between the two.", "The transition across r²SCAN+rVV10's least direct gap, at a point near k = (0.46, 0, 0), is weak: its Kane energy 2|p|²/m is 0.01 eV, as a mean over polarisations (0.00 along a, 0.00 along b and 0.04 along c). The first transition at that point whose mean Kane energy is 1 eV or more lies 2.71 eV higher.", "Some polarisation reaches 1 per μm at 1.29 eV, and at 1.52 eV all of them do, a spread of 0.24 eV. By axis, it is first reached at 1.52 eV along a, 1.38 eV along b and 1.29 eV along c.", "Up to 8 eV, the mean ε₂, smoothed by 0.1 eV, has 6 peaks, of which the lowest in energy and the most prominent are 7.8 at 2.5 eV, 6.4 at 3.6 eV, 5.4 at 4.0 eV and 5.3 at 6.1 eV.", "Light of 589 nm lies above the direct gap, so the index there is the real part of a complex one, which we haven't tested and which can change fast with the wavelength. The mean index doesn't rise from 656 nm to 486, where it is 3.14 and 2.81, so it has no Abbe number.", "Sunlight (AM1.5G) offers 43.5 mA/cm² above the band gap of 1.13 eV, of which a film 500 nm thick on a mirror, with no reflection at its front, absorbs 34.8 by direct transitions. With only the radiative loss of a perfect absorber with that gap, a film's efficiency would be 26.6%. That is as uncertain as the absorption near the edge.", "The shift exceeds the gap that it corrects, so the strength of the absorption near the edge is uncertain.", "The remaining notes are on the crystal's structure and ground state.", "In r²SCAN+rVV10, a gap as narrow as this crystal's is often half the real one, or less."], "on_the_method": {"known_error": "In our test on pyrite, in which so large a shift was set by d levels, this method put the edge of absorption over 1 eV too high."}}, "run_times": {"this_property": ["HSE06 single point with band energies (16 atoms, 40 k-points, bands at 3 k-points): 28 s on 32 vCPUs (Intel Xeon).", "r²SCAN+rVV10 single point with independent-particle optics (16 atoms, 80 k-points, 40-point k-mesh for the optics, 169 bands, k·p interpolation between the k-points): 2.2 min on 4 vCPUs (Intel Xeon).", "r²SCAN+rVV10 single point with independent-particle optics (16 atoms, 80 k-points, 1 k-point for the optics, 45 empty bands): 76 s on 4 vCPUs (Intel Xeon).", "Together these used 29 vCPU-minutes."]}}